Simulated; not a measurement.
{"molecule": "Ta(O)H", "what": "The cross section and rate for the ionisation of hydridooxotantalum by electrons, with its polarisability, in the gas", "formula": "HOTa", "about": "Each species is calculated as one molecule in vacuum, in its lowest form found. Molecules are chosen to fill series, and some have never been made.", "series": ["The ions of M(O)H, in the gas", "The ions of Ta(O)X, in the gas", "The ions of TaOₙH, in the gas", "The ions of Ta(O)Hₙ, in the gas"], "method": {"structure": "The lowest form found of the neutral, a triplet, from starts that the learned potential OrbMol-v2 proposed. It was relaxed in ωB97X-D3(BJ), in PySCF.", "cross_section": "The binary-encounter-Bethe (BEB) model of Kim and Rudd (Phys. Rev. A 50, 3954), a formula with no fitted constant, on the binding and kinetic energies of Hartree–Fock orbitals from PySCF 2.15.1. Those are in def2-TZVP. The level with the largest share (99%) of the orbital that ωB97X-D3(BJ)'s ion lacks is moved to ωB97M-V's vertical ionisation energy, as is any that lies above that, and the others keep Hartree–Fock's energies, which are often too deep. The rates depend strongly on those levels, so they're rougher than the peak. It's the total over all the ions that a collision gives, but leaves out excitation followed by autoionisation. Orbitals of like energies are listed together. Atoms beyond Ne have that basis uncontracted, and SBKJC core potentials, after Huo and Kim (Chem. Phys. Lett. 319, 576). Ionisation from those cores is left out.", "on_G₀W₀'s_levels": "The same sum, on ωB97X-D3(BJ)'s orbitals in that basis, with their binding energies from PySCF's G₀W₀ (density-fitted, by analytic continuation), and with no level moved. Each estimates a band of the photoelectron spectrum, without spin–orbit coupling, though beyond about 20 eV a real band often breaks up into satellites. Levels that DFT puts deeper than 40 eV only keep DFT's energies, and are marked so. A level's make-up is Löwdin's, in the free atoms' orbitals. Each spin has levels of its own, which only roughly stand for the ion's multiplets.", "dipole_and_polarisability": "ωB97M-V without its VV10 term, in PySCF, with all electrons in x2c-TZVPPall and diffuse functions. The polarisability is the electronic part alone, from the dipole in small static fields."}, "checks_against_measurements": ["On 1 measured peak cross section of a transition metal's compound, BEB on Hartree–Fock's levels is off by 0.30 Å² (2.0%), but that is too few to judge. BEB on G₀W₀'s levels is off by 9.7%.", "The rates, and the cross sections away from the peak, aren't checked.", "On 23 measured first photoelectron bands of transition metals' compounds (mostly closed shells), G₀W₀ is off by a mean of 0.25 eV (2.6%) and at most 0.7 eV, which passes the limit of 5% that was set beforehand. Their deeper levels aren't checked.", "On 16 measured polarisabilities (of hydrides, halides, three metallocenes and OsO4), ωB97M-V is off by a mean of 0.31 Å³ (3.6%), which passes the limit of 6% that was set beforehand, as do its trends. It had no case like this one, so this counts as unchecked."], "doubts": ["Some of these results are doubtful; see the notes after them."], "vertical_ionisation_energy_eV": {"ωB97M-V": 7.85, "PBE0-D3(BJ)": 7.94, "r²SCAN-D4": 7.95, "B2GP-PLYP-D3(BJ)": 7.69, "CCSD(T)": 7.7}, "Hartree–Fock_orbitals_[binding_eV,kinetic_eV,electrons]": [[8.6, 20.8, 1], [9.6, 38.2, 1, "moved to the ionisation energy"], [12.0, 18.4, 1], [12.2, 25.8, 1], [12.8, 49.1, 1], [13.1, 41.8, 1], [13.7, 55.0, 2], [13.7, 62.8, 1], [14.2, 65.3, 1], [31.8, 80.8, 1], [32.8, 82.9, 1], [48.2, 47.3, 2], [50.8, 46.0, 3], [51.4, 45.6, 1], [88.6, 35.8, 2], [558.9, 794.6, 2]], "BEB_cross_section_Å²": {"8 eV": 0.0154, "10 eV": 0.407, "12 eV": 0.847, "15 eV": 1.89, "20 eV": 3.59, "30 eV": 5.53, "50 eV": 6.82, "70 eV": 7.05, "100 eV": 6.8, "200 eV": 5.41, "500 eV": 3.21, "1000 eV": 1.96}, "its_peak": {"eV": 70, "Å²": 7.05}, "BEB_rate_coefficient_for_Maxwellian_electrons_m³_per_s": {"kT = 2 eV": {"value": 4.7e-16, "with_the_methods'_highest_and_lowest_ionisation_energies": [4.6e-16, 5e-16]}, "kT = 3 eV": {"value": 2.8e-15, "with_the_methods'_highest_and_lowest_ionisation_energies": [2.8e-15, 2.9e-15]}, "kT = 5 eV": {"value": 1.4e-14, "with_the_methods'_highest_and_lowest_ionisation_energies": [1.4e-14, 1.4e-14]}, "kT = 10 eV": {"value": 6e-14, "with_the_methods'_highest_and_lowest_ionisation_energies": [6e-14, 6.1e-14]}}, "on_G₀W₀'s_levels": {"G₀W₀_levels_[binding_eV,kinetic_eV,electrons,make-up]": [[7.8, 37.4, 1, "96% Ta 5d"], [8.1, 22.6, 1, "49% Ta 6s, 38% Ta 5d"], [11.1, 20.4, 1, "60% H 1s"], [11.5, 23.1, 1, "53% H 1s"], [12.2, 52.7, 4, "72% O 2p, 24% Ta 5d"], [12.4, 64.0, 2, "74% O 2p"], [27.3, 83.6, 2, "81% O 2s"], [44.1, 46.9, 2, "100% Ta 5p", "DFT's"], [45.6, 46.0, 4, "96% Ta 5p", "DFT's"], [79.3, 36.3, 2, "98% Ta 5s", "DFT's"], [522.6, 793.9, 2, "100% O 1s", "DFT's"]], "BEB_cross_section_Å²": {"8 eV": 0.0187, "10 eV": 0.496, "12 eV": 1.03, "15 eV": 2.41, "20 eV": 4.26, "30 eV": 6.31, "50 eV": 7.66, "70 eV": 7.88, "100 eV": 7.57, "200 eV": 5.99, "500 eV": 3.54, "1000 eV": 2.15}, "its_peak": {"eV": 68, "Å²": 7.88}, "BEB_rate_coefficient_for_Maxwellian_electrons_m³_per_s": {"kT = 2 eV": 5.9e-16, "kT = 3 eV": 3.5e-15, "kT = 5 eV": 1.7e-14, "kT = 10 eV": 7e-14}, "agreement": "Its first level, at 7.82 eV, is 1% below ωB97M-V's vertical ionisation energy without its spin–orbit shift. Its peak is 12% above that on Hartree–Fock's levels, and its rate at kT = 3 eV is 23% above theirs."}, "in_ωB97M-V": {"dipole_moment_D": 4.19, "mean_polarisability_Å³": 9.81}, "atoms_in_ωB97X-D3(BJ)_Å": "Ta 0.000 0.000 0.000; O 1.413 0.938 -0.020; H -1.251 0.940 -0.864", "notes_on_the_results": {"doubts": ["The singlet of Ta(O)H lies too close to its triplet to be sure of its spin."]}, "run_times": ["ωB97X-D3(BJ) relaxations of a neutral species, with its vibrations, and its single points in four functionals and with spin–orbit coupling, and its ions at that structure, its Hartree–Fock orbitals and its dipole in small fields, in PySCF (3 atoms): 422 s on 4 vCPUs (AMD EPYC).", "ωB97X-D3(BJ) single points of a neutral and its cation, with the neutral's Hartree–Fock orbitals and G0W0 levels, in PySCF (3 atoms): 23 s on 4 vCPUs (Intel Xeon)."]}